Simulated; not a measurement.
{"formula": "Sr5(PO4)3F", "space_group": "P6_3/m", "property": "barrier to an ion's migration", "of": {"ion": "F", "charge": -1, "mechanism": "vacancy", "path": "the easiest"}, "method": {"name": "r²SCAN in a supercell, on paths from nudged elastic bands in the learned potential PET-MAD", "program": "The DFT code, with UPET 0.3.1 and ASE 3.30 for the paths", "known_error": "For halide vacancies in seven simple salts in our tests, plain r²SCAN missed measured barriers by about 0.15 eV on average, and made the fluorides' too low."}, "notes": ["The barrier is the least energy, above the lowest form of one isolated vacancy, at which the hops that were found join into an endless path. The energy to make the vacancy, its binding to other defects, and zero-point motion are left out.", "The supercell has 84 atoms and repeats every 9.7 Å, with the crystal's lattice held. The vacancy is made by removing F⁻, against a uniform background charge, so no polaron goes with it.", "The potential's own figures and the size corrections come from structures that the learned potential PET-MAD relaxed and DFT didn't. The potential was trained on r²SCAN, and has no notion of charge.", "Each energy has its own size correction, for the strain between the defect and its periodic copies, which the potential finds in a cell of 252 atoms.", "The search follows a limited number of forms and hops, and can miss a lower path.", "Fixed settings of the search for hops, unless a run says otherwise: BFGS relaxes the defect's forms to 0.015 eV/Å or for 150 steps, whichever comes first. Each hop is first relaxed halfway along, in up to 5 of the roomiest ways past the atoms in between. Only hops that may bear on a barrier, and a few more, get a band, by one of those ways. Another way gets one only if its middle lies below that band's top, so a lower way can be missed. A band starts with 5 to 9 images between its ends, and has springs of 1 eV/Å² and the improved tangent. FIRE moves it to 0.3 eV/Å or for 25 steps, and then, with its top image climbing and looser limits for the others, to 0.04 eV/Å or for 80 steps. A band that passes a resting place is split there. A top image that hasn't settled is then moved on its own, by BFGS. A hop is given up if its ends relax to other places, if over 0.12 eV/Å is left on its top image, or if an atom jumps over 2.2 Å between images. In a larger cell BFGS relaxes each form and saddle to 0.01 eV/Å or for 110 steps, with a saddle kept from moving along its unstable mode, or along its band if none is found. It counts as lost there if its fastest atom's distance to one of its 4 nearest neighbours changes by over 0.3 Å. Any band still running 120 minutes into the search is stopped, and so is any relaxation at 180 minutes.", "Fixed settings of the denser bands in PET-MAD: up to 12 hops that still have no saddle, and may decide the easiest path or the barrier that was asked for, get such bands from two starts, and keep the lower. Those have 7 to 35 images between their ends, whatever number the run has set, and springs of 5 eV/Å². FIRE moves them whole for up to 250 steps, and only then do their top images climb, by BFGS. They are given up 220 minutes into the search, and in this potential the search's other two limits on time are 180 minutes longer than usual.", "Fixed settings of DFT's correction of a hop: it takes up to 10 quasi-Newton steps, which start from the potential's force constants and move no atom over 0.2 Å. They end once the next is predicted to change the energy by under 0.02 eV, or 0.06 after the last that is allowed, and that change is added. A saddle whose first forces reach 0.15 eV/Å (rms) is also tested by a step off it, if any step is left.", "The remaining notes are on the crystal's structure and ground state.", "The gap in r²SCAN is typically 20 to 30% too narrow, by our tests."], "values": {"barrier_eV": 0.44, "path_crosses_the_crystal": "along c", "hops_calculated_in_DFT": [{"between": "two F sites", "length_Å": 3.65, "direction": "along c", "saddle_above_the_lowest_form_eV": 0.44}], "neighbours_of_the_moving_ion": {"at_the_limiting_saddle": "6 Sr at 3.02 to 3.05 Å and 6 O at 3.20 Å", "nearest_other_atom_there": "O at 4.08 Å", "nearest_Sr_there_had_they_not_moved": "3.02 Å", "nearest_Sr_when_it_is_on_its_lattice_site": "3 at 2.41 Å"}, "size_correction_in_the_barrier_eV": -0.07, "by_the_learned_potential_alone": {"barrier_eV": 0.61, "energies_along_the_limiting_hop_without_size_correction_eV": [0.0, 0.05, 0.24, 0.55, 0.68, 0.49, 0.19, 0.04, 0.0], "limiting_hop_bows_by_Å": 0.0}}, "structure": {"cell": {"a": 9.725, "c": 7.299}, "sites": [["Sr", "4f", "1/3", "2/3", -0.0003], ["Sr", "6h", 0.0143, 0.2545, 0.25], ["P", "6h", 0.4001, 0.3679, 0.25], ["O", "6h", 0.1494, 0.6688, 0.25], ["O", "6h", 0.5362, 0.1197, 0.25], ["O", "12i", 0.0845, 0.3448, 0.5789], ["F", "2a", 0, 0, 0.25]], "relaxed_in": "r²SCAN", "starting_structure": "a measured one from the Crystallography Open Database"}, "ground_state": {"method": "r²SCAN", "program": "dft", "energy_above_hull_meV_per_atom": 0, "magnetic_order": "none"}, "notes_on_the_results": {"notes": ["On the potential's vacancy and saddle, r²SCAN found forces of 0.05 eV/Å (rms). Relaxing them in r²SCAN moved atoms by up to 0.16 Å. That took 1 step for the vacancy and 1 step for the saddle.", "No barrier is given for all three directions, since F's sites don't join up in all three directions by hops of up to 6.3 Å, the longest that the search follows.", "In the supercell the potential has 0.68 eV for the saddle that limits its own easiest path, and on the same structures, with no atom moved, a second potential, PET-OMat, has 0.47 eV."]}, "run_times": {"this_property": ["The learned potential PET-MAD, relaxations and nudged elastic bands for a vacancy's hops, then single points of the smaller cell in PET-OMat (83 atoms, at least 1 path, minima and saddles relaxed again with 251 atoms): 3.4 min on 16 vCPUs (AMD EPYC).", "The learned potential PET-MAD, finite-difference Hessian to precondition DFT's steps, 2 runs (83 atoms): 2.1 min each on 4 vCPUs (AMD EPYC).", "r²SCAN single point, 4 runs (83 atoms, 1 k-point, charged cell): 25 to 29 s each on 4 vCPUs (AMD EPYC), summing to 1.8 min.", "Together these used 78 vCPU-minutes."]}}